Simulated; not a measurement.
{"formula": "Cs2BeHfS4", "space_group": "Fddd", "property": "band gap", "method": {"name": "HSE06, without phonons or spin–orbit coupling, but for the values that name the coupling", "program": "dft", "known_error": "In our tests on 150 semiconductors to which it gave 1 to 4 eV, HSE06 missed the measured gap by 0.3 eV on average, and was up to about 1 eV too narrow in ionic ones."}, "notes": ["HSE06's band edges were sought on its k-mesh, at points where the ground state's bands lie at or near their edges, and where its own levels pointed to a narrower gap. So a place that symmetry doesn't fix is usually taken from those bands, and is only rough.", "The change that spin–orbit coupling makes to the gap is from HSE06 made self-consistent with it.", "Coordinates of k are in the reciprocal axes of the conventional cell."], "values": {"band_gap_eV": 3.89, "gap_type": "indirect", "valence_top_at": "Γ", "conduction_bottom_at": "near k = (0.05, 1, 1)", "least_direct_gap_eV": 4.01, "least_direct_gap_at": "Γ", "band_gap_with_spin_orbit_eV": 3.89, "least_direct_gap_with_spin_orbit_eV": 4.01}, "structure": {"origin_choice": 2, "cell": {"a": 5.661, "b": 13.914, "c": 24.891}, "sites": [["Cs", "16g", 0.125, 0.125, 0.449], ["Be", "8a", 0.125, 0.125, 0.125], ["Hf", "8b", 0.125, 0.125, 0.625], ["S", "32h", 0.099, 0.2849, 0.325]], "relaxed_in": "r²SCAN+rVV10", "starting_structure": "a calculated one from the Alexandria database"}, "ground_state": {"method": "r²SCAN+rVV10", "program": "dft", "energy_above_hull_meV_per_atom": 85, "band_gap_eV": 3.24, "band_gap_with_spin_orbit_eV": 3.23, "magnetic_order": "none"}, "run_times": {"this_property": ["HSE06 single point with band energies, 2 runs (16 atoms): 19 s (12 k-points, bands at 1 k-point) and 35 s (15 k-points, bands at 7 k-points) on 16 vCPUs (Intel Xeon).", "HSE06+SOC single point with band energies (16 atoms, 12 k-points, bands at 1 k-point): 57 s on 32 vCPUs (Intel Xeon).", "Together these used 45 vCPU-minutes."]}}